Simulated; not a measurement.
{"material": "amorphous Ge₂₆Si₇Te₆₇", "family": "selector and phase-change alloys", "design": {"base": "Te", "second": "Ge", "second_percent": 26, "third": "Si", "third_percent": 7, "fourth": null, "fourth_percent": 0}, "nominal_atomic_percent": {"Ge": 26.0, "Si": 7.0, "Te": 67.0}, "method": "One cell of this glass, which learned potentials quenched from the melt and DFT then relaxed. One cell's values scatter about the glass's. The melts were cooled under a load, which was chosen to bring six trial glasses near their measured densities. So fast a quench leaves more disorder than a real glass has, and the composition may really crystallise or unmix. VASP then calculated the cells in r²SCAN+rVV10 at one k-point, without spin. A learned potential proposes how the ions follow a strain or a field, and directions in which it slides are pinned. That can leave one cell's modulus a fifth too high. The moduli are Voigt's averages, an upper bound. Neighbours are counted within 0.4 Å of the sum of their covalent radii but not across four-membered rings, and their means are over the atoms. The mean bond length averages each kind of bond's median. The formation energy is from the elements' crystals and molecules, with no correction. The electrons' responses are plain r²SCAN's. The spectrum is of independent electrons on a finer mesh, with the empty bands raised by HSE06's shift. Tauc's line is fitted where α is 100,000 to 400,000 per cm. The index is at 1550 nm, from that spectrum alone. The index leaves out the defects' absorption, below the Tauc gap or under 0.25 eV in r²SCAN. A nearly gapless cell's index can be a fifth from the others'.", "check_against_measurements": {"summary": "Against measurements on chalcogenide films and glasses, this method's mean error, and its root-mean-square error in a change, were: density 3% low and 4% (32 cases, and 1 with no value); Young's modulus 14% low and 20% (32 cases); index 7% high and 11% (18 cases); dielectric constant κ 4% high and 24% (8 cases, and 2 with no value); Tauc gap 22% low and 29% (27 cases). Over amorphous materials of all sorts, they were 1% high and 2% for 50 bond lengths, and 1% high and 13% for 53 coordination numbers. Between like materials the Tauc gap did no better than predicting no change. There were too few cases to judge dielectric constant κ. No formation energy or thermal conductivity was compared.", "properties": {"density": {"bar": "met", "least_change_taken_as_resolved": "10%"}, "Young's modulus": {"bar": "missed, with an error in a change of 20%, against a bar of 13% and 44% for predicting no change", "least_change_taken_as_resolved": "22%"}, "refractive index": {"bar": "missed, with an error in a change of 11%, against a bar of 3.5% and 22% for predicting no change", "least_change_taken_as_resolved": "13%"}, "mean bond length": {"bar": "missed, with an error in a change of 2.7% among films, against a bar of 2% and 22% for predicting no change", "least_change_taken_as_resolved": "4%"}, "mean coordination number": {"bar": "missed, with an error in a change of 13% (15% among films), against a bar of 10% and 69% for predicting no change", "least_change_taken_as_resolved": "17%"}}, "failed": {"Tauc gap, between like materials": "an error in a change of 29%, against a bar of 9% and 24% for predicting no change"}}, "atoms_in_the_cell": {"Ge": 26, "Si": 7, "Te": 67}, "density_g_per_cm3": 5.223, "youngs_modulus_gpa": 22.559, "mean_coordination": 2.72, "mean_bond_length_angstrom": 2.641, "formation_energy_ev_per_atom": 0.039, "refractive_index": 4.124, "tauc_gap_ev": 0.557, "bulk_modulus_gpa": 18.8, "shear_modulus_gpa": 8.676, "electronic_dielectric_constant": 14.28, "hse06_gap_between_levels_at_gamma_ev": 0.895, "failures": [], "structure_from_the_learned_potential": {"cubic_cell_side_angstrom": 14.948, "positions_angstrom": {"Ge": [[10.568, 8.923, 4.273], [5.011, 2.723, 8.161], [5.587, 14.608, 13.642], [8.888, 10.873, 6.999], [0.763, 8.831, 2.824], [3.634, 9.877, 1.002], [13.157, 4.141, 11.328], [8.325, 12.383, 2.971], [4.838, 0.159, 2.263], [14.056, 2.789, 14.437], [8.369, 2.605, 6.399], [1.203, 3.05, 6.11], [14.688, 4.988, 2.816], [5.919, 12.865, 2.271], [12.583, 4.44, 5.814], [11.197, 14.946, 1.32], [8.399, 8.738, 13.83], [12.033, 9.367, 12.864], [14.813, 10.803, 11.868], [4.368, 1.732, 4.157], [7.508, 13.676, 8.978], [1.548, 4.998, 12.015], [1.892, 12.53, 2.941], [13.703, 11.504, 4.897], [9.347, 1.702, 13.092], [5.411, 9.777, 10.05]], "Si": [[7.871, 2.985, 10.071], [7.241, 4.307, 3.097], [14.774, 12.552, 8.436], [5.413, 7.345, 13.96], [2.095, 13.823, 11.073], [9.338, 10.031, 10.403], [10.068, 2.283, 9.525]], "Te": [[7.668, 4.91, 0.681], [3.558, 7.215, 9.689], [0.289, 10.232, 9.367], [8.212, 3.918, 12.379], [9.921, 12.232, 9.306], [0.438, 2.549, 12.117], [1.137, 3.564, 1.058], [6.013, 1.265, 10.081], [7.712, 8.956, 8.767], [0.783, 9.875, 5.24], [2.516, 14.516, 1.289], [11.677, 14.929, 3.891], [14.867, 5.983, 10.294], [11.243, 8.519, 6.75], [0.926, 10.807, 1.083], [14.645, 14.308, 10.326], [11.163, 4.56, 9.235], [7.801, 6.372, 4.44], [7.131, 7.195, 12.125], [1.793, 1.377, 4.213], [9.058, 13.637, 5.145], [5.93, 1.56, 0.43], [12.508, 11.911, 12.453], [4.05, 4.873, 11.095], [12.62, 12.399, 7.104], [11.152, 8.324, 10.624], [3.285, 0.629, 12.522], [5.626, 12.197, 14.708], [3.484, 13.35, 8.947], [1.242, 5.445, 4.941], [14.363, 13.652, 3.57], [4.882, 5.093, 14.931], [1.983, 11.999, 12.797], [12.088, 10.63, 3.059], [1.901, 6.091, 14.452], [10.733, 8.257, 14.853], [13.437, 0.234, 14.835], [10.33, 6.557, 3.177], [4.761, 4.247, 3.658], [10.168, 0.843, 7.481], [13.515, 6.92, 6.117], [8.586, 10.997, 12.597], [1.471, 13.562, 6.873], [5.522, 0.945, 6.328], [6.759, 4.71, 8.53], [3.272, 8.432, 13.194], [6.592, 8.72, 0.796], [9.73, 12.799, 0.795], [10.09, 4.808, 6.59], [3.804, 6.189, 7.111], [8.136, 9.898, 3.884], [9.888, 2.157, 0.658], [12.51, 4.777, 13.934], [5.805, 12.409, 10.712], [4.079, 10.371, 7.725], [4.285, 11.308, 3.574], [8.531, 2.237, 3.703], [7.921, 14.588, 12.359], [11.3, 1.144, 11.423], [6.731, 12.452, 6.57], [2.478, 3.331, 8.417], [13.751, 7.284, 1.984], [14.489, 8.588, 13.187], [5.19, 8.39, 6.108], [12.705, 3.462, 3.369], [3.004, 7.589, 2.461], [13.847, 2.62, 7.234]]}}, "structure_relaxed_by_dft": {"cubic_cell_side_angstrom": 15.009, "positions_angstrom": {"Ge": [[10.693, 9.053, 4.259], [5.059, 2.77, 8.212], [5.629, 14.628, 13.661], [8.83, 10.791, 7.01], [0.658, 8.94, 2.931], [3.524, 9.847, 1.035], [13.282, 4.076, 11.37], [8.367, 12.423, 2.99], [4.864, 0.132, 2.266], [14.051, 2.79, 14.543], [8.288, 2.703, 6.365], [1.219, 3.059, 6.174], [14.722, 5.051, 2.88], [5.959, 12.897, 2.302], [12.623, 4.544, 5.878], [11.245, 0.002, 1.305], [8.393, 8.809, 13.899], [12.033, 9.444, 12.886], [14.902, 10.715, 11.847], [4.466, 1.717, 4.185], [7.514, 13.768, 8.88], [1.59, 4.966, 12.123], [1.88, 12.555, 3.028], [13.748, 11.768, 4.92], [9.458, 1.734, 13.136], [5.329, 9.871, 10.039]], "Si": [[7.932, 3.042, 10.145], [7.333, 4.316, 3.144], [14.795, 12.572, 8.458], [5.388, 7.34, 14.055], [2.166, 13.733, 11.086], [9.276, 10.05, 10.458], [10.088, 2.295, 9.542]], "Te": [[7.643, 4.939, 0.73], [3.63, 7.19, 9.773], [0.195, 10.216, 9.299], [8.384, 3.993, 12.436], [9.857, 12.219, 9.264], [0.451, 2.537, 12.273], [1.055, 3.543, 1.13], [6.042, 1.364, 10.192], [7.645, 8.935, 8.849], [0.798, 10.181, 5.283], [2.552, 14.508, 1.296], [11.786, 0.001, 3.869], [15.008, 5.885, 10.307], [11.377, 8.712, 6.767], [0.878, 10.839, 1.115], [14.732, 14.244, 10.42], [11.237, 4.561, 9.325], [8.084, 6.322, 4.513], [7.093, 7.27, 12.189], [1.875, 1.364, 4.298], [9.091, 13.584, 5.22], [5.973, 1.511, 0.394], [12.643, 11.961, 12.398], [4.089, 4.884, 11.205], [12.614, 12.611, 7.127], [11.085, 8.332, 10.699], [3.302, 0.506, 12.568], [5.728, 12.26, 14.756], [3.53, 13.338, 8.925], [1.237, 5.488, 5.015], [14.401, 13.891, 3.508], [4.84, 5.122, 0.111], [2.098, 11.836, 12.732], [12.221, 10.77, 3.05], [1.856, 6.082, 14.572], [10.753, 8.344, 14.911], [13.409, 0.19, 14.789], [10.622, 6.631, 3.227], [4.895, 4.265, 3.842], [10.108, 0.947, 7.447], [13.604, 7.036, 6.192], [8.665, 11.074, 12.659], [1.403, 13.618, 6.9], [5.61, 0.954, 6.397], [6.827, 4.768, 8.6], [3.213, 8.371, 13.301], [6.563, 8.796, 0.767], [9.741, 12.892, 0.782], [10.136, 4.948, 6.73], [3.796, 6.263, 7.119], [8.217, 9.876, 3.743], [9.995, 2.19, 0.633], [12.574, 4.823, 13.998], [5.878, 12.499, 10.675], [4.161, 10.448, 7.61], [4.284, 11.305, 3.543], [8.536, 2.182, 3.7], [7.952, 14.716, 12.373], [11.329, 1.065, 11.377], [6.699, 12.397, 6.473], [2.513, 3.361, 8.462], [13.771, 7.339, 1.991], [14.436, 8.531, 13.188], [5.357, 8.351, 6.148], [12.698, 3.569, 3.408], [2.878, 7.647, 2.572], [13.871, 2.58, 7.182]]}}, "run_times": ["melt and quench on a learned NEP in LAMMPS, and an anneal on PET-MAD-S 1.6, 6 runs (100 atoms): 783 to 1,145 s each on 4 vCPUs (AMD EPYC, Intel Xeon).", "r²SCAN+rVV10 relaxation in VASP, 6 runs (100 atoms): 620 to 1,574 s each on 16 vCPUs (AMD EPYC, Intel Xeon).", "r²SCAN response to a field in VASP, 2 runs (100 atoms): 1,472 to 2,142 s each on 16 vCPUs (AMD EPYC, Intel Xeon).", "r²SCAN+rVV10 force constants in VASP, 2 runs (100 atoms): 478 to 534 s each on 16 vCPUs (AMD EPYC).", "r²SCAN+rVV10 elastic constants in VASP, 6 runs (100 atoms): 1,007 to 1,399 s each on 16 vCPUs (AMD EPYC, Intel Xeon).", "HSE06 levels in VASP, 4 runs (100 atoms): 198 to 309 s each on 16 vCPUs (AMD EPYC, Intel Xeon).", "r²SCAN optical spectrum in VASP, 4 runs (100 atoms): 424 to 937 s each on 16 vCPUs (AMD EPYC, Intel Xeon).", "r²SCAN response to a field in VASP, with no result, 2 runs: 73 to 139 s each on 16 vCPUs (AMD EPYC, Intel Xeon)."]}